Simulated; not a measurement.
{"formula": "Ca2ZrWO6", "space_group": "P2_1/c", "property": "magnetic ground state among collinear orders", "method": {"name": "r²SCAN+U (U = 3 eV on W)", "program": "dft", "known_error": "On oxides and halides with a U in our tests, it told rightly whether a magnet has a net moment or is an antiferromagnet in 158 of 184, missed measured ordered moments by 0.3 μB on average, and gave an order to 10 of 11 that really have none. Its competing phases and elements may have used one too. Put on one zero, their energies agreed within 0.13 meV per atom in nine of ten, but about one magnetic run in fifty ended in another state."}, "notes": ["The moments are spins alone, and a site's is that within a sphere whose radius is about 0.4 of its atom's shortest bond. That holds only a third to three quarters of a 4d or 5d ion's spin.", "A label such as O2 counts that element's sites, in the structure's order.", "The values with spin–orbit coupling rest on a further run, with no atom moved and the spins started along c. All the others leave it out.", "The gap in r²SCAN+U may be too narrow, but a U on Mo or W can also open a gap in a crystal that is really a metal.", "The magnetic orders were compared without spin–orbit coupling, which is strong on W, and can change which is lowest."], "caution": "Some of these results are doubtful; see the notes after them.", "values": {"magnetic_order": "antiferromagnetic", "kind_of_order_is_decided_in_this_method": true, "net_moment_μB_per_formula_unit": 0.0, "site_moments_μB": {"W": [0.91, -0.91], "O2": [0.03, -0.03]}, "with_spin_orbit": {"sizes_of_spin_moments_μB": {"W": 0.89}}, "without_it_on_the_same_k_points": {"sizes_of_spin_moments_μB": {"W": 0.91}}, "list_of_orders": [{"order": "the ground state's order (spins opposed in none of the W–W pairs at 5.55 Å, half at 5.60 Å and all at 5.72 Å)", "energy_meV_per_magnetic_atom": -7.6}, {"order": "spins opposed in all of the W–W pairs at 5.55 Å, half at 5.60 Å and all at 5.72 Å", "energy_meV_per_magnetic_atom": -6.6}, {"order": "spins opposed in all of the W–W pairs at 5.55 Å, half at 5.60 Å and none at 5.72 Å", "energy_meV_per_magnetic_atom": -5.1}, {"order": "spins opposed in none of the W–W pairs at 5.55 Å, half at 5.60 Å and none at 5.72 Å", "energy_meV_per_magnetic_atom": -0.9}, {"order": "parallel spins", "energy_meV_per_magnetic_atom": 0}]}, "structure": {"cell": {"a": 5.548, "b": 5.719, "c": 9.645, "beta": 125.19}, "sites": [["Ca", "4e", 0.2659, 0.0528, 0.7493], ["Zr", "2a", 0, 0, 0], ["W", "2d", 0.5, 0, 0.5], ["O", "4e", 0.1521, 0.0355, 0.2552], ["O", "4e", 0.2545, 0.7051, 0.0562], ["O", "4e", 0.3591, 0.2092, 0.0541]], "relaxed_in": "r²SCAN+U (U = 3 eV on W)", "starting_structure": "a guess, made by putting other elements into a known structure and scaling its cell"}, "ground_state": {"method": "r²SCAN+U", "program": "dft", "energy_above_hull_meV_per_atom": 57}, "notes_on_the_results": {"notes": ["By their coarse meshes of k-points, the list's energies can be several meV off.", "The lowest calculated mixture of competing phases rests on the fitted energy of W, with which that metal's compounds are usually off by 0.1 eV for each of its atoms, and seldom by over 0.3. Alloys and other metal-rich compounds of W are left out in r²SCAN+U, and one of them might lower the mixture.", "Spins are parallel out to 5.55 Å, and opposed in half of the W–W pairs at 5.60 Å and in all at 5.72 Å. The spins form (010) layers 2.9 Å apart, two up and two down.", "This is the lowest state found from nine collinear starts. The list's distances and energies, per W, are from rougher runs with fewer k-points, on the structure relaxed from parallel spins. With the full k-points, and relaxed only where that promised a gain, this state lies 7.4 meV per W below parallel spins. Relaxing this order promised next to no gain, so its structure is the one to which the parallel start relaxed. The list leaves out further states, from +0.3 up.", "The electrons with a U may settle in several states, and this is the lowest that a search found in this cell."]}}